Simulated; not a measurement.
{"formula": "RbAuF4", "space_group": "I4/mcm", "property": "dielectric response", "method": {"name": "r²SCAN perturbation theory, at 0 K", "program": "dft", "known_error": "In our tests against measurements, in r²SCAN, electronic permittivities under 5, in transition metals' compounds, were typically 10% off (4 crystals), and static ones under 20 were 4% off (85, mostly measured at room temperature)."}, "notes": ["The indices and the reflectance, at normal incidence, hold well below the gap and above the vibrations, and the polarisability is by Clausius and Mossotti's relation. A single permittivity is a mean over directions, and the single index and the reflectance follow from the mean electronic permittivity. The principal indices are listed lowest first, and the birefringence is their spread.", "Tensors have x along a and y in the plane of a and b, and a Born tensor is that of the atom at its site's listed position, with a row for each direction of the field.", "The listed frequencies are harmonic, at Γ and transverse, with each degenerate set given once. Stability away from Γ wasn't calculated.", "The values leave out spin–orbit coupling.", "The remaining notes are on the crystal's structure and ground state.", "In our tests on compounds of Rh, Ir, Pd, Pt or Au with oxygen or a halogen, the gap in r²SCAN was typically 30 to 50% narrower than HSE06's, which may itself be too wide.", "With spin–orbit coupling a gap in r²SCAN is usually too narrow, so it needn't be nearer the real one than the gap without."], "structure": {"cell": {"a": 6.169, "c": 11.95}, "sites": [["Rb", "4a", 0, 0, 0.25], ["Au", "4d", 0, 0.5, 0], ["F", "16l", 0.1577, 0.6577, 0.1135]], "relaxed_in": "r²SCAN", "starting_structure": "a measured one from the Crystallography Open Database"}, "values": {"static_permittivity": 4.25, "electronic_permittivity": 2.24, "ionic_permittivity": 2.01, "refractive_index": 1.5, "principal_refractive_indices": [1.48, 1.48, 1.533], "birefringence": 0.053, "reflectance_below_the_gap": 0.04, "electronic_polarisability_Å3_per_formula_unit": 7.96, "static_permittivity_tensor": [[4.29, 0, 0], [0, 4.29, 0], [0, 0, 4.18]], "electronic_permittivity_tensor": [[2.19, 0, 0], [0, 2.19, 0], [0, 0, 2.35]], "born_charges_e": [{"site": "Rb", "mean": 1.33, "tensor": [[1.24, 0, 0], [0, 1.24, 0], [0, 0, 1.49]]}, {"site": "Au", "mean": 2.09, "tensor": [[1.89, 0.9, 0], [0.9, 1.89, 0], [0, 0, 2.49]]}, {"site": "F", "mean": -0.85, "tensor": [[-0.78, -0.27, -0.43], [-0.27, -0.78, -0.43], [-0.4, -0.4, -0.99]]}], "infrared_active_frequencies_cm-1": [50, 93, 104, 234, 243, 249, 583, 587], "permittivity_that_each_adds": [0.66, 0.41, 0.47, 0.02, 0.15, 0.04, 0.14, 0.12], "other_optical_frequencies_cm-1": [30, 53, 64, 97, 118, 129, 151, 202, 209, 214, 235, 244, 553, 579, 579, 582], "highest_polar_longitudinal_frequency_cm-1": 632}, "ground_state": {"method": "r²SCAN", "program": "dft", "energy_above_hull_meV_per_atom": 0, "magnetic_order": "none"}, "notes_on_the_results": {"notes": ["Of the 2.01 that the ions add to the mean permittivity, 0.66 comes from the vibration at 50 cm⁻¹ (kinetic energy 67% Au and 24% F), 0.47 from that at 104 cm⁻¹ (76% Rb and 17% Au) and 0.41 from that at 93 cm⁻¹ (65% Rb and 32% Au). The polar vibrations' mean frequency, weighted by what each adds and taken over inverse squares, is 75 cm⁻¹.", "The lowest optical vibration's kinetic energy is 93% F, and the highest one's 82% F and 18% Au.", "The structure's symmetry forbids piezoelectricity."]}, "run_times": {"this_property": ["r²SCAN DFPT Γ-point phonons, permittivity and Born charges with their ground state (12 atoms, 36 k-points, further k-points of its own for the field's response): 21 s on 16 vCPUs (AMD EPYC)."]}}